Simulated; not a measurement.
{"formula": "Na2PdSnF8", "space_group": "P-1", "property": "band gap", "method": {"name": "HSE06, without phonons or spin–orbit coupling, but for the values that name the coupling", "program": "dft", "known_error": "We have no test on such crystals, and in our tests on nine compounds of Pd, Pt or Ir without moments, none an oxide, fluoride or chloride, HSE06 missed the measured gap by 0.3 eV on average, either way."}, "notes": ["If this gap lies between the filled and the empty d levels of Pd, excitations within that shell can absorb light far below it.", "The change that spin–orbit coupling makes to the gap is from HSE06 made self-consistent with it.", "Coordinates of k are in the reciprocal axes of the conventional cell."], "structure": {"cell": {"a": 4.934, "b": 4.993, "c": 6.989, "alpha": 85.09, "beta": 86.94, "gamma": 85.91}, "sites": [["Na", "2i", 0.4743, 0.4857, 0.7554], ["Pd", "1a", 0, 0, 0], ["Sn", "1b", 0, 0, 0.5], ["F", "2i", 0.1353, 0.1607, 0.7341], ["F", "2i", 0.1603, 0.2721, 0.3235], ["F", "2i", 0.3028, 0.7285, 0.9962], ["F", "2i", 0.3311, 0.7601, 0.4867]], "relaxed_in": "r²SCAN", "starting_structure": "a calculated one from the Alexandria database"}, "values": {"band_gap_eV": 3.63, "gap_type": "indirect", "valence_top_at": "zone-boundary point k = (0.5, 0, 0)", "conduction_bottom_at": "Γ", "least_direct_gap_eV": 3.68, "least_direct_gap_at": "Γ", "band_gap_with_spin_orbit_eV": 3.59, "gap_type_with_spin_orbit": "indirect, but nearly direct", "least_direct_gap_with_spin_orbit_eV": 3.61}, "ground_state": {"method": "r²SCAN", "program": "dft", "energy_above_hull_meV_per_atom": 57, "band_gap_eV": 1.69, "band_gap_with_spin_orbit_eV": 1.64, "magnetic_order": "none"}, "run_times": {"this_property": ["HSE06 single point with band energies, 2 runs (12 atoms): 9 s (24 k-points, bands at 1 k-point) and 20 s (60 k-points, bands at 7 k-points) on 16 vCPUs (Intel Xeon).", "HSE06+SOC single point with band energies (12 atoms, 24 k-points, bands at 1 k-point): 1.7 min on 16 vCPUs (Intel Xeon).", "Together these used 35 vCPU-minutes."]}}